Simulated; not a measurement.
{"formula": "YCuZnP2", "space_group": "P3m1", "property": "Bader charges", "method": {"name": "r²SCAN, with Bader's analysis of the density", "program": "our DFT code", "known_error": "In our tests on over 100 crystals, our DFT code's and VASP's mean charges of an element differed by 0.01 e in the median, and by about 0.3 e at most, in perchlorates, where our DFT code's match a calculation with all the electrons."}, "notes": ["A Bader charge is not an oxidation state: in a salt it's usually smaller, and in an alloy it also counts how the atoms share the space.", "Our own script averages the atoms' charges, and gives any maximum of the density on a bond between two like atoms of a non-metal or metalloid to those atoms."], "caution": "The crystal's structure or ground state is in some doubt; see the notes after the results.", "structure": {"cell": {"a": 3.954, "c": 6.54}, "sites": [["Y", "1a", 0, 0, 0], ["Cu", "1b", "1/3", "2/3", 0.3443], ["Zn", "1c", "2/3", "1/3", 0.6078], ["P", "1b", "1/3", "2/3", 0.7277], ["P", "1c", "2/3", "1/3", 0.2415]], "relaxed_in": "r²SCAN", "starting_structure": "a calculated one from the Materials Project"}, "values": {"mean_charges_e": {"Y": 1.83, "Cu": 0.24, "Zn": 0.65, "P": -1.36}, "mean_basin_volumes_Å3": {"Y": 14.6, "Cu": 13.7, "Zn": 13.1, "P": 23.6}}, "ground_state": {"method": "r²SCAN", "program": "our DFT code", "energy_above_hull_meV_per_atom": 0, "magnetic_order": "none"}, "notes_on_the_results": {"notes": ["The remaining notes are on the crystal's structure and ground state.", "In r²SCAN, a gap as narrow as this crystal's is often half the real one, or less."]}, "run_times": {"this_property": ["Our DFT code, r²SCAN single point with Bader charges (5 atoms, 450 k-points): 11 s on 4 vCPUs (AMD EPYC)."]}}